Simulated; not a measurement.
{"formula": "CsFeF3", "space_group": "Cmmm", "property": "magnetic ground state among collinear orders", "method": {"name": "r²SCAN+U (U = 2.5 eV on Fe)", "program": "dft", "known_error": "On oxides and halides with a U in our tests, it told rightly whether a magnet has a net moment or is an antiferromagnet in 158 of 184, missed measured ordered moments by 0.3 μB on average, and gave an order to 10 of 11 that really have none. Its competing phases and elements may have used any of our builds. Put on one zero, their energies agreed within 0.13 meV per atom in nine of ten, but about one magnetic run in fifty ended in another state."}, "notes": ["The moments are spins alone, and a site's is that within a sphere whose radius is about 0.4 of its atom's shortest bond.", "In our tests on five chlorides and bromides, the gap in r²SCAN with a U was up to 1.5 eV too narrow. We have tested no fluoride, whose gap may be several eV too narrow.", "With a U, an order of the d orbitals can distort a crystal far more than it really does."], "caution": "Some of these results are doubtful; see the notes after them.", "values": {"magnetic_order": "antiferromagnetic", "kind_of_order_is_decided_in_this_method": true, "net_moment_μB_per_formula_unit": 0.0, "site_moments_μB": {"Fe": [3.52, -3.52]}, "list_of_orders": [{"order": "the ground state's order (spins opposed in all of the Fe–Fe pairs at 4.24 Å, all at 4.34 Å and none at 5.93 Å)", "energy_meV_per_magnetic_atom": -28}, {"order": "spins opposed in all of the Fe–Fe pairs at 4.24 Å, none at 4.34 Å and none at 5.93 Å", "energy_meV_per_magnetic_atom": -20}, {"order": "spins opposed in half of the Fe–Fe pairs at 4.24 Å, all at 4.34 Å and all at 5.93 Å", "energy_meV_per_magnetic_atom": -19.2}, {"order": "spins opposed in half of the Fe–Fe pairs at 4.24 Å, all at 4.34 Å and none at 5.93 Å", "energy_meV_per_magnetic_atom": -19.1}, {"order": "parallel spins", "energy_meV_per_magnetic_atom": 0}]}, "measured": ["Measured on CsFeF3 (6H, P63/mmc): saturation moment per atom 0.28 μB.", "Measured on CsFeF3 (6H hexagonal perovskite, P63/mmc): saturation moment per atom 0.262 μB (4.2 K)."], "structure": {"cell": {"a": 5.919, "b": 6.068, "c": 4.337}, "sites": [["Cs", "2a", 0, 0, 0], ["Fe", "2c", 0.5, 0, 0.5], ["F", "2b", 0.5, 0, 0], ["F", "4f", 0.25, 0.25, 0.5]], "relaxed_in": "r²SCAN+U (U = 2.5 eV on Fe)", "starting_structure": "a calculated one from the Materials Project"}, "ground_state": {"method": "r²SCAN+U", "program": "dft", "energy_above_hull_meV_per_atom": 20}, "notes_on_the_results": {"notes": ["By their coarse meshes of k-points, the list's energies can be several meV off.", "The crystal's relaxation began in space group Pm-3m with 5 atoms in the primitive cell, and didn't keep that symmetry.", "The crystal lies 20 meV per atom above another structure of this formula, one from the Materials Project in space group Cmcm.", "Spins are opposed in all of the Fe–Fe pairs at 4.24 Å and in all at 4.34 Å. The pairs that F bridges at over 140° are Fe–F–Fe at 4.24 Å (180°) and 4.34 Å (180°), all opposed.", "This is the lowest state found from eight collinear starts. The list's distances and energies, per Fe, are from rougher runs with fewer k-points, on the structure relaxed from parallel spins. With the two compared states relaxed and with the full k-points, this state lies 29 meV per Fe below parallel spins. The list leaves out further states, from −10.5 up.", "The electrons with a U may settle in several states, and this is the lowest that a search found in this cell. The orbitals with a U have less symmetry than the starting structure, and the atoms were free to follow. A run that starts from free atoms' orbitals, with high parallel spins, ends instead in a metal. That lies 212 meV per atom above the lowest state that a search of the orbitals finds, with both on a starting guess that a learned potential had relaxed and DFT hadn't."]}}